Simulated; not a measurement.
{"formula": "CaCo2GeAs", "space_group": "I4mm", "property": "magnetic ground state among collinear orders", "method": {"name": "r²SCAN", "program": "dft", "known_error": "On metals of V to Ni other than oxides and halides in our tests, it told rightly whether a magnet has a net moment or is an antiferromagnet in 82 of 96, made strong magnets' net moments 14% too large on average, and gave moments to 13 of 22 that have no magnetic order. Its competing phases and elements may have used any of our builds. Put on one zero, their energies agreed within 0.13 meV per atom in nine of ten, but about one magnetic run in fifty ended in another state."}, "notes": ["The moments are spins alone, and a site's is that within a sphere whose radius is about 0.4 of its atom's shortest bond.", "r²SCAN puts the magnetic metals Cr, Fe and Co too low in energy beside many of their compounds, so one that has been made can seem unstable, most of all where that element is among its competing phases.", "Plain r²SCAN's moments in the antiferromagnetic metals that we tested were about right where the measured ones are large, but 1 to 2 μB too high where those are about 2 μB or less. Plain r²SCAN also gives moments, small or large, to many metals that have no magnetic order."], "caution": "Some of these results are doubtful; see the notes after them.", "values": {"magnetic_order": "antiferromagnetic", "kind_of_order_is_decided_in_this_method": true, "net_moment_μB_per_formula_unit": 0.0, "site_moments_μB": {"Co": [0.87, -0.87]}, "list_of_orders": [{"order": "spins opposed in none of the Co–Co pairs at 2.83 Å and half at 5.03 Å (0.6 μB on Co)", "energy_meV_per_magnetic_atom": -2.5}, {"order": "spins opposed in none of the Co–Co pairs at 2.83 Å and all at 5.03 Å (0.6 μB on Co)", "energy_meV_per_magnetic_atom": -2.4}, {"order": "parallel spins (0.6 μB on Co)", "energy_meV_per_magnetic_atom": 0}, {"order": "the ground state's order (spins opposed in half of the Co–Co pairs at 2.83 Å and all at 5.03 Å)", "energy_meV_per_magnetic_atom": 1.1}, {"order": "spins opposed in all of the Co–Co pairs at 2.83 Å and none at 5.03 Å", "energy_meV_per_magnetic_atom": 58}]}, "structure": {"cell": {"a": 3.982, "c": 10.182}, "sites": [["Ca", "2a", 0, 0, 0], ["Co", "4b", 0, 0.5, 0.2485], ["Ge", "2a", 0, 0, 0.3655], ["As", "2a", 0, 0, 0.6324]], "relaxed_in": "r²SCAN", "starting_structure": "a calculated one from the Open Quantum Materials Database"}, "ground_state": {"method": "r²SCAN", "program": "dft", "energy_above_hull_meV_per_atom": 48}, "notes_on_the_results": {"notes": ["By their coarse meshes of k-points, the list's energies can be several meV off.", "Spins are opposed in half of the Co–Co pairs at 2.82 Å and in all at 3.98 Å.", "This is the lowest state found from 11 collinear starts. The list's distances and energies, per Co, are from rougher runs with fewer k-points, on the structure relaxed from parallel spins. With the two compared states relaxed and with the full k-points, this state lies 10.1 meV per Co below parallel spins. The order that is lowest in the list has no final run to set against this one, so the pattern of the opposed spins is in doubt. The list leaves out further states, from +3.9 up.", "In its magnetic order, a distortion strains the crystal by up to 1.3%, which is averaged out in the structure that is given."]}}